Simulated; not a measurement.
{"property": "capture of carriers at a defect's level", "host": "β-Ga₂O₃", "formula": "Ga2O3", "space_group": "C2/m", "defect": "Be on a site of Ga next to Fe on a site of Ga", "symbol": "Be_Ga–Fe_Ga", "level": "(0/-1)", "lies_on": "site 1 of Ga's 2 kinds (4 O at a mean 1.84 Å in the crystal) and site 2 of Ga's 2 kinds (6 O at a mean 2.00 Å in the crystal)", "series": ["Capture at the levels of Be_Ga–Fe_Ga in β-Ga₂O₃", "Capture at the (0/-1) level of Be_Ga in β-Ga₂O₃, alone and with a neighbouring defect", "Capture at the (0/-1) level of Fe_Ga in β-Ga₂O₃, alone and with a neighbouring defect"], "method": "Every value is calculated by DFT, and not measured, in our plane-wave PAW DFT code. Each is under its method's name: the screened hybrid HSE06; DD-r²SCAN, which is r²SCAN with a share of 1/ε∞ = 0.265 of unscreened exact exchange; the middle-range hybrid HISS; or plain r²SCAN, whose gap is too narrow. The cell has 170 sites, on r²SCAN's lattice, with one mean-value k-point and smooth cutoffs centred on 510 eV (HSE06 and HISS) and 540 eV (DD-r²SCAN and r²SCAN). Each charge's start came from a search of many sites, shapes and spins in r²SCAN and HSE06, on an earlier build. HSE06 relaxed those starts. To find two states that a downhill path joins, one charge's structure is then given the other charge and relaxed. Each method relaxed both states at those spins, and followed each along the line through the minima, with closed shells kept unpolarised. Lower electronic states were searched for at both minima's structures, and not at the other points. The points take a looser SCF tolerance than the default, which moved a test's energy by under 0.2 meV. Where the carrier leaves its orbital on the defect, the difference of the two curves is extended as a straight line. Levels have Kumagai and Oba's correction (Phys. Rev. B 89, 195205), and count from that method's own band edges. The ions beyond the cell are added, as a second vibration that a point charge displaces, to the relaxation energies, Huang–Rhys factors, light, barriers and cross-sections. Cross-sections follow Alkauskas, Yan and Van de Walle (Phys. Rev. B 90, 075202), on each method's anharmonic curves. All take HSE06's electron–phonon coupling with the bands within 26 meV of the edge, uncorrected for the cell's charge, and a point charge's Sommerfeld factor at HSE06's harmonic mean mass. That analysis is by our own code. There is no spin–orbit coupling, dispersion term, vibrational entropy or narrowing of the gap by vibrations.", "lab_check": {"result": "This kind missed most of the marks that were set before it was compared with measurements. Only its levels passed. The figures are HSE06's, mostly for Si, Ge and GaN, and no gate oxide or silicon nitride was checked.", "levels": "Passed in HSE06 and DD-r²SCAN, and missed in the other two. 55 of 57 were found, and missed by 0.13 eV on average (10% of the gap), and by up to 0.67. DD-r²SCAN's missed by 0.13, HISS's by 0.18 and r²SCAN's by 0.28. Differences within a host missed by 0.14 eV, which is 90% of their mean size, though those over 0.2 eV had the right sign in 93% of pairs. The only three in oxides (Ga₂O₃ and ZnO) were all about 0.4 eV too shallow (34 to 71% of their depth). HSE06's gaps of GaN and AlN are 8% too narrow, and the other hybrids' 5 to 16% too wide. Oxides' gaps may be further off.", "relaxation_energies": "Missed. 20 were too large by 0.17 eV on average (53% of the measured mean), as an offset and not a factor, and the other hybrids' were larger still. In GaN about 0.07 eV of that comes from how the measured ones are defined. Changes within a host were good to 28%, and those over 0.1 eV had the right sign in 96% of pairs. Ten phonon energies were 37% too low, largely as they leave out the ions beyond the cell.", "light": "Missed. All 16 energies were too low, by 0.45 eV on average (17%; DD-r²SCAN's missed by 12% and HISS's by 11%) and by up to 1.3 in ZnO, though changes over 0.2 eV within a host all had the right sign. Ten widths in GaN were within 11% on average, but their order was unreliable.", "cross_sections": "Missed badly. 30 of 44 got a value. The 16 that release under three times their relaxation energy were off by a median factor of 10, and by up to 10⁵. The other 14 were off by a median factor of about 6,000, and by up to 10¹⁰ or more, nearly all too low, as were all 7 at attractive centres.", "barriers": "Missed. The cross-sections' own had a value for only 11, which missed by 0.02 eV on average, or as much as their size. Of the 16 classical barriers on the curves, 8 were under 0.1 eV, and the rest were 0.12 to 2.3 eV. So a high barrier or a small cross-section here doesn't show that the real capture is slow."}, "known_error": "A random sample, of 69 levels of 25 defects, was repeated in HSE06 in a cell about twice as large, at one k-point. In gaps over 2 eV the levels moved by 0.3% of the gap on average, the relaxation energies by 1.5% of their mean and the barriers by 5% of theirs. In narrower gaps those were 1.3%, 7% and 27%, the last mostly in a few cases. Cross-sections typically moved under twofold, but at worst by over 10⁵ (in Ge). By the later, fuller set of those repeats, about one in nine distances between the minima, and one in seven Huang–Rhys factors, moved by 10% or more. Searching 26 crossings in all coordinates changed their barriers by about 20% of their mean, and lowered 5 by over 0.1 eV. In a small cell, VASP's HSE06 repeated 172 sums of the two relaxation energies to 0.3% of their mean in the wider gaps, and to 0.5% in the narrower. In one more it ended in another electronic state, and was 55% higher. A barrier that rests on an extended curve is rough. Searching 61 defects again, with three times the random moves, found a lower state at 7 of their 183 stable charges (4%).", "definitions": "Q is the mass-weighted distance along the straight line from the higher charge's minimum (x = 0) to the lower's (x = 1). A charge's relaxation energy is its energy at the other's structure above its own minimum. Its phonon energy is from the cell's curvature along Q about that minimum, and its Huang–Rhys factor counts the phonons in its relaxation. A barrier on the curves is the least classical energy at which the two states meet, with the carrier at its band's edge. Tunnelling or a crossing off the line can make a real activation energy far lower, and a repulsive centre's field adds to it. Marcus's is (released − λ)²/4λ, for the mean relaxation energy λ, where the two are within twofold. A capture is inverted if it releases more than the final charge's relaxation energy. Light's energies are vertical ones, between the level and that band's edge. They're given where they lie in the gap and both charges keep the carrier on the defect, and don't show that it glows. A width is at half height, for a Gaussian. It takes one vibration along the line for all those in the cell, and so is narrower than they would give wherever soft and stiff ones both take part. A cross-section is for direct capture by many phonons alone, into one final structure, and is the coefficient over √(3kT/m), with the density-of-states mass. It leaves out capture through excited or hydrogen-like states, other vibrations, Auger capture and light, so a real one can be far larger. The carrier is taken to be in its band, though many oxides trap holes by themselves. A host's atom between the sites, with an empty site beside it, has sometimes just swung aside by about 1 Å, with its bonds whole. A small v is a vacancy.", "notes_with_values_in_HSE06_unless_they_name_another_method": ["In this host HSE06 traps a hole with no defect, about 0.24 eV from its band's edge. So a defect binds one only by as much as its level is deeper than that.", "Some of these results are doubtful; see the notes after them."], "band_gap_eV": {"HSE06": 4.21, "DD-r²SCAN": 5.54, "HISS": 5.39, "r²SCAN": 3.02}, "level_above_valence_band_eV": {"HSE06": 1.31, "DD-r²SCAN": 1.97, "HISS": 1.54, "r²SCAN": 1.06}, "distance_between_the_minima_u½Å": {"HSE06": 3.23, "DD-r²SCAN": 2.65, "HISS": 3.36, "r²SCAN": 2.96}, "longest_move_of_an_atom_Å": {"HSE06": 0.45, "DD-r²SCAN": 0.33, "HISS": 0.48, "r²SCAN": 0.39}, "part_of_each_relaxation_energy_from_ions_beyond_the_cell_eV": 0.3, "states": [{"charge": 0, "net_spin_μB": 4, "structure_in_HSE06": "One Fe lies on a 6-fold site of Ga, with 6 O at 1.70 to 2.09 Å. One Be lies 0.48 Å from a 4-fold site of Ga, with 3 O at 1.57 to 1.61 Å. Those two atoms are 3.71 Å apart.", "relaxation_is_a_rough_one_from_an_extended_curve_in": "r²SCAN", "relaxation_energy_eV": {"HSE06": 1.13, "DD-r²SCAN": 1.45, "HISS": 1.27, "r²SCAN": 1.03}, "phonon_energy_meV": {"HSE06": 32, "DD-r²SCAN": 38, "HISS": 31, "r²SCAN": 32}, "Huang_Rhys_factor": {"HSE06": 29.0, "DD-r²SCAN": 34.0, "HISS": 35.0, "r²SCAN": 27.0}}, {"charge": -1, "net_spin_μB": 5, "structure_in_HSE06": "One Fe lies on a 6-fold site of Ga, with 6 O at 1.91 to 2.26 Å. One Be lies on a 4-fold site of Ga, with 4 O at 1.64 to 1.82 Å. Those two atoms are 3.17 Å apart.", "relaxation_energy_eV": {"HSE06": 1.72, "DD-r²SCAN": 1.61, "HISS": 1.74, "r²SCAN": 1.54}, "phonon_energy_meV": {"HSE06": 47, "DD-r²SCAN": 44, "HISS": 48, "r²SCAN": 45}, "Huang_Rhys_factor": {"HSE06": 34.0, "DD-r²SCAN": 34.0, "HISS": 34.0, "r²SCAN": 31.0}}], "electron_capture": {"reaction": "Be_Ga–Fe_Ga(0) + e⁻ → Be_Ga–Fe_Ga(-1)", "centre": "neutral", "energy_released_eV": {"HSE06": 2.9, "DD-r²SCAN": 3.58, "HISS": 3.85, "r²SCAN": 1.96}, "barrier_on_the_curves_eV": {"r²SCAN": 0.03}, "Marcus's_barrier_eV": {"HSE06": 0.38, "DD-r²SCAN": 0.68, "HISS": 0.91, "r²SCAN": 0.09}, "emitted_light_eV": {"HSE06": 1.18, "DD-r²SCAN": 1.97, "HISS": 2.11, "r²SCAN": 0.42}, "its_width_at_0_K_eV": {"HSE06": 0.6, "DD-r²SCAN": 0.62, "HISS": 0.59}, "absorbed_light_that_frees_the_carrier_eV": {"HSE06": 4.03, "DD-r²SCAN": 5.03, "HISS": 5.12}, "direct_multiphonon_cross_section_at_300_K_cm²": {"HSE06": 3.7e-18, "HISS": 2.7e-23, "r²SCAN": 6.5e-16}, "its_range_among_the_hybrids_in_decades": 5.1, "in_HSE06": {"coupling_eV_per_u½Å": 0.013, "coupling_taken_at": "Be_Ga–Fe_Ga(-1)", "Sommerfeld_factor_at_300_K": 1.0, "coefficient_at_300_K_cm³_per_s": 8.3e-11, "cross_section_cm²": {"150 K": 1.2e-18, "450 K": 1e-17}, "its_activation_energy_near_300_K_eV": 0.06}}, "hole_capture": {"reaction": "Be_Ga–Fe_Ga(-1) + h⁺ → Be_Ga–Fe_Ga(0)", "centre": "attractive", "energy_released_eV": {"HSE06": 1.31, "DD-r²SCAN": 1.97, "HISS": 1.54, "r²SCAN": 1.06}, "barrier_rests_on_an_extended_curve_in": "HSE06, DD-r²SCAN, HISS and r²SCAN", "barrier_on_the_curves_eV": {"HSE06": 0.02, "DD-r²SCAN": 0.07, "HISS": 0.03, "r²SCAN": 0.0}, "Marcus's_barrier_eV": {"HSE06": 0.0, "DD-r²SCAN": 0.03, "HISS": 0.0, "r²SCAN": 0.01}, "emitted_light_eV": {"HSE06": 0.18, "DD-r²SCAN": 0.51, "HISS": 0.27}, "absorbed_light_that_frees_the_carrier_eV": {"HSE06": 3.03, "DD-r²SCAN": 3.57, "HISS": 3.28, "r²SCAN": 2.6}, "doubts_on_the_cross_section": "A value over 1.1e-14 cm² passes what s-wave scattering allows at 300 K, so it only shows that the capture is very fast.", "direct_multiphonon_cross_section_at_300_K_cm²": {"HSE06": 7.9e-14, "HISS": 5.9e-14, "r²SCAN": 9.6e-14}, "its_range_among_the_hybrids_in_decades": 0.1, "in_HSE06": {"coupling_eV_per_u½Å": 0.0088, "coupling_taken_at": "Be_Ga–Fe_Ga(0)", "Sommerfeld_factor_at_300_K": 28.0, "coefficient_at_300_K_cm³_per_s": 4.8e-07, "cross_section_cm²": {"150 K": 1.6e-13, "450 K": 5.3e-14}, "its_activation_energy_near_300_K_eV": -0.03}}, "agreement_between_methods": {"the_level_lies": {"in the gap's lower half": "HSE06, DD-r²SCAN, HISS and r²SCAN"}, "the_lower_barrier_on_the_curves_is": {"the hole's": "HSE06, DD-r²SCAN and HISS", "neither, within 0.05 eV or both too high": "r²SCAN"}, "the_electron's_capture_is": {"inverted": "HSE06, DD-r²SCAN, HISS and r²SCAN"}, "the_hole's_capture_is": {"inverted": "HSE06, DD-r²SCAN, HISS and r²SCAN"}, "range_of_λ_among_the_hybrids_as_percent_of_its_mean": 7}, "atoms_in_HSE06": {"orbital_that_takes_the_carrier": "By Löwdin's projections at x = 0.5 and one k-point, which can make like atoms differ, it has 37% on O4 (mostly p), 26% on Fe1 (mostly d) and 9% on O7 (mostly p), and 1% on the half of the atoms that is furthest from the defect.", "bonds_and_near_distances_that_change_most_Å_from_0_to_-1": ["O4–Be1 2.434 → 1.690", "O7–Fe1 2.016 → 2.259", "O4–Fe1 1.698 → 1.910", "O3–Be1 1.612 → 1.815", "O10–Ga1 2.047 → 2.179", "O4–Ga1 2.032 → 1.929"], "columns": "atom | place at x = 0, in Å from the defect's middle | move to x = 1, in Å | moments at x = 0 and 1, in μB | Bader charges likewise", "nearest_atoms": ["Fe1 | -0.13 0.73 -1.70 | -0.01 -0.03 0.15 | 3.47 4.22 | 2.00 1.95", "Be1 | 0.13 -0.73 1.70 | -0.06 -0.03 -0.44 | 0.00 0.01 | 1.76 1.76", "O1 | 0.93 0.61 1.58 | 0.00 0.01 -0.06 | 0.00 0.00 | -1.46 -1.44", "O2 | 0.91 -2.09 1.54 | 0.03 -0.04 -0.01 | 0.00 0.00 | -1.46 -1.44", "O3 | -1.25 -0.75 2.53 | -0.03 -0.01 -0.06 | 0.00 0.00 | -1.48 -1.43", "O4 | -0.42 -0.58 -0.66 | 0.01 -0.20 0.30 | 0.10 0.20 | -0.97 -1.40", "O5 | 1.78 0.76 -1.39 | 0.03 0.01 0.02 | 0.08 0.11 | -1.28 -1.33", "O6 | -0.46 2.25 -0.53 | -0.01 0.06 0.03 | 0.13 0.14 | -1.28 -1.32", "O7 | 0.04 2.21 -3.06 | -0.01 0.11 -0.05 | 0.00 0.05 | -1.30 -1.35", "O8 | -2.03 0.76 -2.39 | -0.01 -0.01 0.02 | 0.06 0.08 | -1.30 -1.35", "O9 | 0.04 -0.77 -3.15 | -0.01 -0.01 0.08 | 0.05 0.07 | -1.32 -1.35", "Ga1 | -0.11 -2.27 -1.75 | -0.03 0.03 0.15 | 0.01 0.01 | 2.05 2.04", "O10 | 0.04 -3.79 -3.11 | -0.01 -0.02 0.02 | 0.00 0.00 | -1.35 -1.35"]}, "curves_in_HSE06": {"columns": "x | Q in u½Å | the cell's energy in eV above its own minimum, of Be_Ga–Fe_Ga(0) | of Be_Ga–Fe_Ga(-1). Brackets mark a point that the curve leaves out, as one charge's electrons are changing their state there or before it, and a dash one that wasn't obtained.", "points": ["-1.11 | -3.58 | 2.637 | –", "-0.86 | -2.78 | 1.433 | (4.981)", "-0.60 | -1.95 | 0.635 | 3.690", "-0.36 | -1.17 | 0.204 | 2.592", "0.00 | 0.00 | 0.000 | 1.420", "0.25 | 0.81 | 0.072 | 0.851", "0.50 | 1.62 | 0.253 | 0.426", "0.75 | 2.42 | 0.508 | 0.128", "1.00 | 3.23 | 0.832 | 0.000", "1.28 | 4.13 | (1.287) | 0.277", "1.39 | 4.49 | – | 0.642", "1.53 | 4.95 | – | 1.469", "1.66 | 5.35 | – | 2.683"]}, "host_crystal": {"primitive_cell_Å": ["0.0000 3.0398 0.0000", "-1.3888 0.0000 5.6410", "6.1283 -1.5199 0.0022"], "supercell_matrix": [[-2, -2, -1], [-4, 1, 0], [1, -1, -2]], "nearest_image_Å": 12.6, "means_over_directions_in_r²SCAN": {"optical_permittivity": 3.78, "static_permittivity": 11.0, "mean_longitudinal_optical_phonon_meV": 80}, "masses_of_one_band_and_valley_in_HSE06": {"electron": {"density_of_states": 0.27, "harmonic_mean": 0.27}, "hole": {"density_of_states": 3.7, "harmonic_mean": 3.6}}}, "notes_on_the_results": {"notes_with_values_in_HSE06_unless_they_name_another_method": ["In DD-r²SCAN an atom ended over 0.25 Å from its start, so the values are for another structure than HSE06's."]}, "run_times": ["HSE06 relaxation and search for lower electronic states in our DFT code, 3 runs (170 atoms): 32 to 51 s each on one H100.", "HSE06 in our DFT code: both charges' relaxations, the points of both curves, and the searches for lower electronic states (170 atoms): 274 s on one H100.", "HSE06 relaxation of the perfect supercell, and band edges in the primitive cell, in our DFT code (170 atoms): 19 s on one H200.", "HSE06 electron–phonon couplings with the band edges in our DFT code (170 atoms): 212 s on one H100.", "DD-r²SCAN in our DFT code: both charges' relaxations, the points of both curves, and the searches for lower electronic states (170 atoms): 529 s on one H100.", "DD-r²SCAN relaxation of the perfect supercell, and band edges in the primitive cell, in our DFT code (170 atoms): 17 s on one H200.", "HISS in our DFT code: both charges' relaxations, the points of both curves, and the searches for lower electronic states (170 atoms): 486 s on one H100.", "HISS relaxation of the perfect supercell, and band edges in the primitive cell, in our DFT code (170 atoms): 51 s on one H200.", "r²SCAN in our DFT code: both charges' relaxations, the points of both curves, and the searches for lower electronic states (170 atoms): 1,695 s on 32 vCPUs (AMD EPYC 9755).", "r²SCAN relaxation of the perfect supercell, and band edges in the primitive cell, in our DFT code (170 atoms): 20 s on 32 vCPUs (AMD EPYC)."]}